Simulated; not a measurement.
{"formula": "Zn4MnS5", "space_group": "P3m1", "property": "orbital make-up of the electronic states", "method": {"name": "r²SCAN, with Löwdin's projections of the states", "program": "our DFT code", "known_error": "In our tests on 61 crystals, our DFT code and VASP agreed within 0.05 eV on a centre and 1 point on a share nine times in ten, but another choice of orbitals often changes a share by 10 to 60% of itself, and typically moves a centre by 0.1 eV, or by 0.3 for an early metal's d and 0.7 for a metal's p."}, "notes": ["Our DFT code projects the states on free atoms' orbitals, made orthogonal by Löwdin's method, and our own script averages over energy, so counts and shares are approximate.", "A shell's centre is the mean energy of the middle 80% of its filled states, over all its element's atoms, and its marks are the means around their 10% and 90% points. Its count includes its share of the bonds, so a formally empty shell has one too.", "In our tests against measurement (in arXiv:1505.05245 and arXiv:2007.11150), r²SCAN put the d states of Zn and Cd 1.6 to 3.2 eV too high.", "Energies are from the valence-band top, and states are counted down to −12 eV, or −17 for Zn 3d and S 3p. A shell may have gaps between its marks, so its centre is a mean and needn't be a level. Weight in a distant band can pull a mark far out, and the centre too.", "The shares of the highest filled and the lowest empty state are means over any states that are degenerate with them. Those within 0.3 eV can differ, since a flatter band nearby can outweigh that state.", "The rest of the states lies in shells that aren't named, such as most elements' outer s, or in no orbital, as between the atoms. At the lowest empty state it is so large that the named shells are a poor description. Most metals' empty p shells aren't projected on, so their neighbours' counts and shares take in part of that weight.", "The remaining notes are on the crystal's structure and ground state.", "A non-collinear magnetic order, of which none was calculated, may be lower.", "r²SCAN can choose the wrong magnetic order, or give one to a crystal that really has none."], "caution": "The crystal's structure or ground state is in some doubt; see the notes after the results.", "structure": {"cell": {"a": 3.822, "c": 31.553}, "sites": [["Zn", "1a", 0, 0, 0], ["Zn", "1a", 0, 0, 0.1974], ["Zn", "1a", 0, 0, 0.3948], ["Zn", "1a", 0, 0, 0.5922], ["Zn", "1a", 0, 0, 0.7961], ["Zn", "1b", "1/3", "2/3", 0.0987], ["Zn", "1b", "1/3", "2/3", 0.2961], ["Zn", "1b", "1/3", "2/3", 0.4936], ["Mn", "1b", "1/3", "2/3", 0.6946], ["Mn", "1b", "1/3", "2/3", 0.8984], ["S", "1a", 0, 0, 0.0741], ["S", "1a", 0, 0, 0.2715], ["S", "1a", 0, 0, 0.469], ["S", "1a", 0, 0, 0.6663], ["S", "1a", 0, 0, 0.8702], ["S", "1b", "1/3", "2/3", 0.1728], ["S", "1b", "1/3", "2/3", 0.3702], ["S", "1b", "1/3", "2/3", 0.5677], ["S", "1b", "1/3", "2/3", 0.7711], ["S", "1b", "1/3", "2/3", 0.975]], "relaxed_in": "r²SCAN", "starting_structure": "a calculated one from the Materials Project"}, "values": {"filled_shells": {"Zn 3d": {"electrons_per_atom": 10.0, "centre_eV": -6.7, "lower_mark_eV": -7.0, "upper_mark_eV": -5.8}, "Mn 3d": {"electrons_per_atom": 5.3, "centre_eV": -2.57, "lower_mark_eV": -4.2, "upper_mark_eV": -0.8}, "S 3p": {"electrons_per_atom": 5.2, "centre_eV": -3.16, "lower_mark_eV": -6.1, "upper_mark_eV": -1.3}}, "shares_within_0.3_eV_of_the_valence_band_top_percent": {"S 3p": 57, "Mn 3d": 39, "Zn 3d": 1, "the rest": 3}, "shares_within_0.3_eV_of_the_conduction_band_bottom_percent": {"Mn 3d": 75, "S 3p": 4, "the rest": 21}, "shares_of_the_highest_filled_state_percent": {"S 3p": 59, "Mn 3d": 38, "Zn 3d": 1, "the rest": 2}, "shares_of_the_lowest_empty_state_percent": {"Mn 3d": 4, "S 3p": 2, "the rest": 94}}, "ground_state": {"method": "r²SCAN", "program": "our DFT code", "energy_above_hull_meV_per_atom": 9, "magnetic_order": "antiferromagnetic"}, "notes_on_the_results": {"notes": ["The remaining notes are on the crystal's structure and ground state.", "In its magnetic order, a distortion strains the crystal by up to 0.2% and shifts atoms by up to 0.02 Å, which is averaged out in the structure that is given.", "Without a U, the gap in r²SCAN of a compound with moments on an open d shell can be several times too narrow."]}, "run_times": {"this_property": ["Our DFT code, r²SCAN single point with density of states (40 atoms, 84 k-points, 405-point k-mesh for the density of states, spin-polarised): 10 min on 16 vCPUs (AMD EPYC)."]}}